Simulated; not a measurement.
{"formula": "Sm3AuO6", "space_group": "P-1", "property": "effective masses", "method": {"name": "r²SCAN without spin–orbit coupling or phonons, as the bare bands' conductivity masses, averaged over each edge's carriers at 300 K", "program": "Our DFT code and BoltzTraP2 26.3.1", "known_error": "We have no test on the edges of a gap that may lie between d levels, whose masses depend strongly on the functional."}, "notes": ["A carrier's mass is the harmonic mean over directions.", "The distance to the next band is the least at one k-point, among the states within 0.1 eV of the edge.", "Spin–orbit coupling on its heavy atoms can change the masses markedly.", "Real 4f levels, which are left out, can lie within the gap, and then take the place of a band edge.", "Coordinates of k are in the reciprocal axes of the conventional cell.", "The remaining notes are on the crystal's structure and ground state.", "Sm is calculated as trivalent, with its 4f electrons held in the core, so their moment and levels are left out. Its PAW file is pslibrary's, regenerated with an added f projector that was set by agreement with VASP.", "Sm's empty 4f level may really lie below the conduction band, and narrow the gap.", "The gap in r²SCAN is usually too narrow, unless a real 4f level lies inside it.", "The ground state's values with spin–orbit coupling are our DFT code's without it, plus the changes that VASP finds in r²SCAN, since our DFT code can't add it with our PAW files that hold 4f electrons in the core."], "caution": "Some of these results are doubtful; see the notes after them.", "values": {"electron_mass_mₑ": 2.0, "electron_masses_by_direction_mₑ": {"at 6° from b": 0.89, "at 7° from a": 2.7, "at 2° from the normal to the ab plane": 34}, "electron_density_of_states_mass_mₑ": 3.3, "effective_density_of_conduction_states_at_300_K_per_cm3": 1.5e+20, "conduction_bottom_at": "zone-boundary point k = (0, 0.5, 0)", "distance_to_the_next_conduction_band_eV": 2.81, "hole_mass_mₑ": 2.1, "hole_masses_by_direction_mₑ": {"at 7° from the normal to the ab plane": 1.5, "at 5° from b": 1.8, "at 5° from a": 4.6}, "hole_density_of_states_mass_mₑ": 3.2, "effective_density_of_valence_states_at_300_K_per_cm3": 1.4e+20, "valence_top_at": "zone-boundary point k = (0, 0.5, −0.5)", "distance_to_the_next_valence_band_eV": 0.17}, "structure": {"cell": {"a": 3.727, "b": 5.629, "c": 7.073, "alpha": 90.74, "beta": 103.02, "gamma": 91.11}, "sites": [["Sm", "1a", 0, 0, 0], ["Sm", "2i", 0.3896, 0.471, 0.7335], ["Au", "1b", 0, 0, 0.5], ["O", "2i", 0.1293, 0.7923, 0.2954], ["O", "2i", 0.1555, 0.3003, 0.3835], ["O", "2i", 0.4834, 0.7443, 0.9792]], "relaxed_in": "r²SCAN", "starting_structure": "a measured one from the Crystallography Open Database"}, "ground_state": {"method": "r²SCAN", "program": "our DFT code", "energy_above_hull_meV_per_atom": 0, "magnetic_order_without_4f_moments": "none"}, "notes_on_the_results": {"notes": ["HSE06 puts the conduction bottom at zone-boundary point k = (0, 0.5, −0.5), so the electrons' masses may differ from these."]}, "run_times": {"this_property": ["Our DFT code, r²SCAN single point with band energies, 5 runs (10 atoms, 72 k-points): from 7 s (bands at 178 k-points) to 11 s (bands at 265 k-points) on 16 vCPUs (AMD EPYC), summing to 44 s.", "BoltzTraP2, band interpolation and Boltzmann transport (10 atoms, 4 bands, 705 irreducible k-points): 13 s on 4 vCPUs (AMD EPYC).", "Together these used 13 vCPU-minutes."]}}